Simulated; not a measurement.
{"formula": "K2TmYO4", "space_group": "P2/m", "property": "effective masses", "method": {"name": "r²SCAN without spin–orbit coupling or phonons, as the bare bands' conductivity masses, averaged over each edge's carriers at 300 K", "program": "Our DFT code and BoltzTraP2 26.3.1", "known_error": "We have no test with 4f electrons in the core, and in our tests against HSE06 with spin–orbit coupling, r²SCAN's mean masses were 8% off for the electrons of 12 semiconductors and 13% off for the holes of nine, which were mostly too light."}, "notes": ["A carrier's mass is the harmonic mean over directions.", "The distance to the next band is the least at one k-point, among the states within 0.1 eV of the edge.", "Real 4f levels, which are left out, can lie within the gap, and then take the place of a band edge.", "Coordinates of k are in the reciprocal axes of the conventional cell.", "The remaining notes are on the crystal's structure and ground state.", "Tm is calculated as trivalent, with its 4f electrons held in the core, so their moment and levels are left out. Its PAW file is pslibrary's, regenerated with an added f projector that was set by agreement with VASP.", "Tm's empty 4f level may really lie below the conduction band, and narrow the gap.", "The gap in r²SCAN is usually too narrow, unless a real 4f level lies inside it."], "structure": {"cell": {"a": 5.926, "b": 3.421, "c": 6.492, "beta": 107.72}, "sites": [["K", "1a", 0, 0, 0], ["K", "1e", 0.5, 0.5, 0], ["Tm", "1f", 0, 0.5, 0.5], ["Y", "1g", 0.5, 0, 0.5], ["O", "2m", 0.2241, 0, 0.6843], ["O", "2n", 0.2674, 0.5, 0.3147]], "relaxed_in": "r²SCAN", "starting_structure": "a calculated one from the Alexandria database"}, "values": {"electron_mass_mₑ": 0.71, "electron_masses_by_direction_mₑ": {"at 8° from [10−1]": 0.65, "at 13° from [101]": 0.75, "along b": 0.76}, "electron_density_of_states_mass_mₑ": 0.95, "effective_density_of_conduction_states_at_300_K_per_cm3": 2.3e+19, "conduction_bottom_at": "zone-boundary point k = (0.5, 0.5, −0.5)", "distance_to_the_next_conduction_band_eV": 0.05, "hole_mass_mₑ": 2.1, "hole_masses_by_direction_mₑ": {"along b": 1.6, "along a": 1.6, "normal to the ab plane": 6.9}, "hole_density_of_states_mass_mₑ": 4.3, "effective_density_of_valence_states_at_300_K_per_cm3": 2.3e+20, "valence_top_at": "Γ", "distance_to_the_next_valence_band_eV": 0.0}, "ground_state": {"method": "r²SCAN", "program": "our DFT code", "energy_above_hull_meV_per_atom": 2, "magnetic_order_without_4f_moments": "none"}, "notes_on_the_results": {"notes": ["Two bands meet at the valence top, to within 5 meV."]}, "run_times": {"this_property": ["Our DFT code, r²SCAN single point with band energies (8 atoms, 72 k-points, bands at 121 k-points): 18 s on 4 vCPUs (Intel Xeon).", "Our DFT code, r²SCAN single point with band energies, 4 runs (8 atoms, 72 k-points): from 8 s (bands at 279 k-points) to 11 s (bands at 320 k-points) on 16 vCPUs (Intel Xeon), summing to 36 s.", "BoltzTraP2, band interpolation and Boltzmann transport (8 atoms, 7 bands, 622 irreducible k-points): 9 s on 4 vCPUs (AMD EPYC).", "Together these used 11 vCPU-minutes."]}}